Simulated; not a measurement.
{"formula": "Ta5B6", "space_group": "Cmmm", "property": "shifts of the vibrations at Γ with pressure", "method": {"name": "harmonic modes at Γ, from force constants by perturbation theory in r²SCAN, in cells with 2% less and more volume, with the shape and atoms relaxed", "program": "The DFT code, with our own scripts for the modes and their slopes", "known_error": "In our only test on a metal, Sb, the slope was nearly twice the measured one, while in 14 insulators without moments, half of 62 measured slopes, all under 10 cm⁻¹ per GPa, were met within 0.4."}, "notes": ["A Grüneisen parameter is −d ln ν/d ln V, and a slope is that times the frequency over the bulk modulus, both at zero pressure and 0 K.", "In our tests, two codes' Grüneisen parameters differed by up to 0.15 for lines above 170 cm⁻¹, and mostly by up to 0.4 for those from 90 to 150, and none under 90 was compared. For a line near 90 cm⁻¹ that pressure softens fast, they were −5.9 and −4.4.", "The k-points can move a metal's low modes far: in our tests a denser mesh raised one by half in one metal, and made a large imaginary one real in another.", "The values leave out spin–orbit coupling."], "caution": "Some of these results are doubtful; see the notes after them.", "structure": {"cell": {"a": 3.142, "b": 22.657, "c": 3.288}, "sites": [["Ta", "2a", 0, 0, 0], ["Ta", "4i", 0, 0.3857, 0], ["Ta", "4j", 0, 0.1943, 0.5], ["B", "4i", 0, 0.2733, 0], ["B", "4j", 0, 0.0825, 0.5], ["B", "4j", 0, 0.4604, 0.5]], "relaxed_in": "r²SCAN", "starting_structure": "a measured one from the Crystallography Open Database"}, "values": {"highest_mode_slope_cm-1_per_GPa": 4.0, "highest_mode_gruneisen_parameter": 1.57, "least_gruneisen_parameter_of_modes_from_50_cm-1": 1.31, "modes": [{"frequency_cm-1": 108, "symmetry": "B1g", "allowed_in": "Raman", "gruneisen_parameter": 1.5, "slope_cm-1_per_GPa": 0.5, "kinetic_energy_and_motion": "Ta 97%"}, {"frequency_cm-1": 110, "symmetry": "B1u", "allowed_in": "infrared", "gruneisen_parameter": 1.6, "slope_cm-1_per_GPa": 0.6, "kinetic_energy_and_motion": "Ta 95%"}, {"frequency_cm-1": 110, "symmetry": "B3u", "allowed_in": "infrared", "gruneisen_parameter": 1.5, "slope_cm-1_per_GPa": 0.5, "kinetic_energy_and_motion": "Ta 95%"}, {"frequency_cm-1": 118, "symmetry": "B3g", "allowed_in": "Raman", "gruneisen_parameter": 1.5, "slope_cm-1_per_GPa": 0.6, "kinetic_energy_and_motion": "Ta 97%"}, {"frequency_cm-1": 159, "symmetry": "Ag", "allowed_in": "Raman", "gruneisen_parameter": 1.6, "slope_cm-1_per_GPa": 0.8, "kinetic_energy_and_motion": "Ta 99%"}, {"frequency_cm-1": 159, "symmetry": "B3u", "allowed_in": "infrared", "gruneisen_parameter": 1.7, "slope_cm-1_per_GPa": 0.9, "kinetic_energy_and_motion": "Ta 99%"}, {"frequency_cm-1": 164, "symmetry": "B2u", "allowed_in": "infrared", "gruneisen_parameter": 1.7, "slope_cm-1_per_GPa": 0.9, "kinetic_energy_and_motion": "Ta 98%"}, {"frequency_cm-1": 166, "symmetry": "B1u", "allowed_in": "infrared", "gruneisen_parameter": 1.9, "slope_cm-1_per_GPa": 1.0, "kinetic_energy_and_motion": "Ta 99%"}, {"frequency_cm-1": 166, "symmetry": "B1g", "allowed_in": "Raman", "gruneisen_parameter": 1.7, "slope_cm-1_per_GPa": 0.9, "kinetic_energy_and_motion": "Ta 98%"}, {"frequency_cm-1": 171, "symmetry": "B3g", "allowed_in": "Raman", "gruneisen_parameter": 1.68, "slope_cm-1_per_GPa": 0.9, "kinetic_energy_and_motion": "Ta 99%"}, {"frequency_cm-1": 211, "symmetry": "B2u", "allowed_in": "infrared", "gruneisen_parameter": 1.72, "slope_cm-1_per_GPa": 1.2, "kinetic_energy_and_motion": "Ta 100%"}, {"frequency_cm-1": 215, "symmetry": "Ag", "allowed_in": "Raman", "gruneisen_parameter": 1.74, "slope_cm-1_per_GPa": 1.2, "kinetic_energy_and_motion": "Ta 100%"}, {"frequency_cm-1": 450, "symmetry": "B3u", "allowed_in": "infrared", "gruneisen_parameter": 1.65, "slope_cm-1_per_GPa": 2.4, "kinetic_energy_and_motion": "B 93%"}, {"frequency_cm-1": 476, "symmetry": "B2u", "allowed_in": "infrared", "gruneisen_parameter": 1.67, "slope_cm-1_per_GPa": 2.6, "kinetic_energy_and_motion": "B 94%"}, {"frequency_cm-1": 489, "symmetry": "B3u", "allowed_in": "infrared", "gruneisen_parameter": 1.54, "slope_cm-1_per_GPa": 2.5, "kinetic_energy_and_motion": "B 95%"}, {"frequency_cm-1": 503, "symmetry": "B1g", "allowed_in": "Raman", "gruneisen_parameter": 1.32, "slope_cm-1_per_GPa": 2.2, "kinetic_energy_and_motion": "B 97%"}, {"frequency_cm-1": 507, "symmetry": "B2u", "allowed_in": "infrared", "gruneisen_parameter": 1.66, "slope_cm-1_per_GPa": 2.8, "kinetic_energy_and_motion": "B 97%"}, {"frequency_cm-1": 540, "symmetry": "B1u", "allowed_in": "infrared", "gruneisen_parameter": 1.7, "slope_cm-1_per_GPa": 3.0, "kinetic_energy_and_motion": "B 94%"}, {"frequency_cm-1": 548, "symmetry": "Ag", "allowed_in": "Raman", "gruneisen_parameter": 1.66, "slope_cm-1_per_GPa": 3.0, "kinetic_energy_and_motion": "B 99%"}, {"frequency_cm-1": 554, "symmetry": "B1u", "allowed_in": "infrared", "gruneisen_parameter": 1.52, "slope_cm-1_per_GPa": 2.8, "kinetic_energy_and_motion": "B 98%"}, {"frequency_cm-1": 560, "symmetry": "B3g", "allowed_in": "Raman", "gruneisen_parameter": 1.51, "slope_cm-1_per_GPa": 2.8, "kinetic_energy_and_motion": "B 98%"}, {"frequency_cm-1": 575, "symmetry": "B3g", "allowed_in": "Raman", "gruneisen_parameter": 1.52, "slope_cm-1_per_GPa": 2.9, "kinetic_energy_and_motion": "B 98%"}, {"frequency_cm-1": 585, "symmetry": "B1u", "allowed_in": "infrared", "gruneisen_parameter": 1.56, "slope_cm-1_per_GPa": 3.0, "kinetic_energy_and_motion": "B 95%"}, {"frequency_cm-1": 590, "symmetry": "B3g", "allowed_in": "Raman", "gruneisen_parameter": 1.46, "slope_cm-1_per_GPa": 2.8, "kinetic_energy_and_motion": "B 99%"}, {"frequency_cm-1": 591, "symmetry": "Ag", "allowed_in": "Raman", "gruneisen_parameter": 1.72, "slope_cm-1_per_GPa": 3.3, "kinetic_energy_and_motion": "B 100%; stretches B–B"}, {"frequency_cm-1": 600, "symmetry": "B1g", "allowed_in": "Raman", "gruneisen_parameter": 2.01, "slope_cm-1_per_GPa": 4.0, "kinetic_energy_and_motion": "B 98%; stretches B–B"}, {"frequency_cm-1": 662, "symmetry": "B2u", "allowed_in": "infrared", "gruneisen_parameter": 1.31, "slope_cm-1_per_GPa": 2.9, "kinetic_energy_and_motion": "B 100%; stretches B–B"}, {"frequency_cm-1": 673, "symmetry": "B3u", "allowed_in": "infrared", "gruneisen_parameter": 1.86, "slope_cm-1_per_GPa": 4.1, "kinetic_energy_and_motion": "B 99%; stretches B–B"}, {"frequency_cm-1": 694, "symmetry": "B1g", "allowed_in": "Raman", "gruneisen_parameter": 1.75, "slope_cm-1_per_GPa": 4.0, "kinetic_energy_and_motion": "B 100%; stretches B–B"}, {"frequency_cm-1": 782, "symmetry": "Ag", "allowed_in": "Raman", "gruneisen_parameter": 1.57, "slope_cm-1_per_GPa": 4.0, "kinetic_energy_and_motion": "B 100%; stretches B–B"}], "bulk_modulus_GPa": 305, "percent_change_of_axes_for_1_percent_of_volume": {"a": 0.32, "b": 0.33, "c": 0.35}}, "ground_state": {"method": "r²SCAN", "program": "dft", "energy_above_hull_meV_per_atom": 0, "magnetic_order": "none"}, "notes_on_the_results": {"notes": ["If it's really a metal, free electrons largely hide the infrared lines.", "A separate calculation of its harmonic spectrum, by frozen waves, found no imaginary mode at its own wavevectors."]}, "run_times": {"this_property": ["r²SCAN relaxation in a fixed cell, 6 runs (11 atoms, 960 k-points): from 8 s (1 step) to 20 s (4 steps) on 16 vCPUs (AMD EPYC), summing to 89 s.", "r²SCAN DFPT Γ-point phonons with their ground state, 3 runs (11 atoms, 960 k-points): 12 to 15 min each on 16 vCPUs (AMD EPYC), summing to 40 min.", "Together these used 11 vCPU-hours."]}}